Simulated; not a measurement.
{"formula": "LiHSeO3", "space_group": "P2_12_12_1", "property": "surface energy and band edges", "of": {"face": "(1 0 2)", "termination": "LiHO2, with O at 0.29 Å beneath it as cut"}, "method": {"name": "r²SCAN on a slab, with HSE06 for the band edges that are marked so", "program": "dft", "known_error": "In our tests on ten faces, ionisation energies were on average 0.4 eV off in HSE06 and 0.8 in r²SCAN, and up to 1.1 and 1.7 too low (MgO), and seven faces' affinities 0.3 and 0.4 eV off on average, and up to 0.9 and 1.2; the surface energy is untested."}, "notes": ["The slab is bare and stoichiometric. A learned potential (PET-OMat) chose its cut and starting positions, from which r²SCAN relaxed it, with its middle held. A reconstruction may have been missed.", "The remaining notes are on the crystal's structure and ground state.", "The gap in r²SCAN is typically 20 to 30% too narrow, by our tests."], "caution": "Some of these results are doubtful; see the notes after them.", "values": {"surface_energy_J_per_m2": 0.28, "ionisation_energy_eV": 7.08, "electron_affinity_eV": 2.21, "ionisation_energy_hse06_eV": 7.78, "electron_affinity_hse06_eV": 1.85, "gap_at_face_eV": 4.87, "tensile_surface_stress_averaged_over_directions_N_per_m": 0.0, "outer_atoms_move_out_from_slab_middle_A": {"H": -0.67, "O": -0.1, "Li": -0.36}}, "structure": {"cell": {"a": 5.058, "b": 5.223, "c": 11.191}, "sites": [["Li", "4a", 0.0067, 0.0666, 0.1671], ["H", "4a", 0.0174, 0.0626, 0.5803], ["Se", "4a", 0.1182, 0.4845, 0.6027], ["O", "4a", 0.1424, 0.4135, 0.1929], ["O", "4a", 0.1808, 0.1437, 0.6155], ["O", "4a", 0.2366, 0.5422, 0.4658]], "relaxed_in": "r²SCAN", "starting_structure": "a calculated one from the Materials Project", "slab": {"atoms": 120, "thickness_A": 18.8, "surface_cell": {"a": 5.22, "b": 15.09, "gamma": 90.0}}}, "ground_state": {"method": "r²SCAN", "program": "dft", "energy_above_hull_meV_per_atom": 0, "magnetic_order": "none"}, "notes_on_the_results": {"notes": ["Relaxing moves H atoms by up to 1.2 Å, so the values are of a face that has rearranged, and may no longer end as it was cut.", "The cut breaks 5.1 Li–O (1.91 to 1.93 Å) bonds per nm², besides 2.5 H–O (1.61 Å) contacts, for the two new faces together."]}, "run_times": {"this_property": ["The learned potential PET-OMat, first guess at the structure, which DFT may not use (24 atoms): 8 s on 4 vCPUs (AMD EPYC).", "The learned potential PET-OMat, screening and relaxations of candidate slabs, 4 runs: from 69 s (at most 128 atoms, 1 face) to 10 min (at most 128 atoms, 12 faces) on 16 vCPUs, summing to 20 min.", "r²SCAN relaxation in a fixed cell, 8 runs (cell with vacuum): from 8 s (24 atoms, 16 k-points, 5 steps) to 1.8 min (120 atoms, 8 k-points, 7 steps) on 16 vCPUs, summing to 6.2 min.", "r²SCAN single point, 7 runs (cell with vacuum): from 8 s (48 atoms, 8 k-points) to 56 s (120 atoms, 8 k-points) on 16 vCPUs, summing to 2.9 min.", "r²SCAN single point, 8 runs: from 23 s (24 atoms, 40 k-points) to 60 s (48 atoms, 6 k-points, cell with vacuum) on 4 vCPUs (Intel Xeon), summing to 4.5 min.", "r²SCAN single point with band energies, 4 runs (cell with vacuum): from 49 s (48 atoms, 16 k-points, bands at 28 k-points) to 3.9 min (120 atoms, 8 k-points, bands at 18 k-points) on 16 vCPUs (Intel Xeon), summing to 6.8 min.", "r²SCAN single point with band energies, 2 runs (24 atoms, bands at 1 k-point): 18 s (18 k-points) and 21 s (24 k-points) on 4 vCPUs (Intel Xeon).", "HSE06 single point with band energies (24 atoms, 18 k-points, bands at 5 k-points): 32 s on 16 vCPUs (Intel Xeon).", "HSE06 single point, 4 runs (cell with vacuum): from 20 s (24 atoms, 9 k-points) to 1.9 min (48 atoms, 6 k-points) on 16 vCPUs (Intel Xeon), summing to 4.3 min.", "Together these used 11 vCPU-hours.", "These runs were for 4 cuts of its faces together."]}}